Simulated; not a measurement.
{"formula": "Mn2Ni3P", "space_group": "R-3m", "property": "relaxed structure and formation energy", "method": {"name": "r²SCAN", "program": "dft", "known_error": "On magnetic metals in our tests, it missed measured formation enthalpies by 0.08 eV per atom and volumes by 2% on average. Its competing phases and elements may have used any of our builds. Put on one zero, their energies agreed within 0.13 meV per atom in nine of ten, but about one magnetic run in fifty ended in another state."}, "notes": ["A learned potential took the relaxation's first steps, and DFT finished it. No distortion of lower symmetry was looked for, except any that an order of spins or orbitals brings, so the crystal may be unstable against one.", "The hull is built from a list of measured and predicted phases of these elements, in the same method. Most of those were relaxed by a learned potential and then loosely by DFT, which in a few left the potential's cell as it was.", "In our tests the cohesive energies of 22 transition metals missed by 0.4 eV per atom on average, and a compound carries its elements' errors in proportion.", "The states at the Fermi level are averaged over about 0.1 eV.", "Our list of phases has no other structure of this formula, so none was compared.", "r²SCAN can give a metal moments that are too large, or that the real one lacks, and can choose the wrong order.", "r²SCAN's large moments on Mn made several metals' volumes over 5% too large in our tests."], "values": {"formation_energy_eV_per_atom": -0.458, "energy_above_hull_meV_per_atom": 2, "cohesive_energy_eV_per_atom": 4.42, "band_gap_eV": 0.0, "states_at_fermi_level_per_eV_per_atom": 0.6, "unenhanced_sommerfeld_coefficient_mJ_per_K2_per_mol_of_atoms": 1.42, "density_g_per_cm3": 7.47, "volume_Å3_per_atom": 11.75, "magnetic_order": "antiferromagnetic", "kind_of_order_is_decided_in_this_method": true, "net_moment_μB_per_formula_unit": 0.0, "dimensions_of_bonding": 3, "is_polar": false, "nearest_neighbours_Å": {"Ni–P": 2.25, "Mn–Ni": 2.62}, "neighbours": {"Mn": "9 Ni (3 at 2.62 and 6 at 2.73 Å), 4 Mn (1 at 2.64 and 3 at 2.91 Å) and 3 P at 2.80 Å", "Ni": "2 P at 2.25 Å, 4 Ni at 2.39 Å and 6 Mn (2 at 2.62 and 4 at 2.73 Å)", "P": "6 Ni at 2.25 Å and 6 Mn at 2.80 Å [PNi₆Mn₆ icosahedron]"}, "lowest_mixture_of_other_formulas": [{"formula": "Mn6Ni16P7", "space_group": "Fm-3m", "share_of_atoms": 0.483, "formation_energy_eV_per_atom": -0.53, "structure_is_from": "the Materials Project"}, {"formula": "MnNi", "space_group": "Pm-3m", "share_of_atoms": 0.367, "formation_energy_eV_per_atom": -0.292, "structure_is_from": "the Materials Project"}, {"formula": "MnNiP", "space_group": "Pnma", "share_of_atoms": 0.15, "formation_energy_eV_per_atom": -0.64, "structure_is_from": "the Materials Project"}], "energy_above_that_mixture_meV_per_atom": 2}, "structure": {"cell": {"a": 4.787, "c": 10.656}, "sites": [["Mn", "6c", 0, 0, 0.3759], ["Ni", "9d", 0.5, 0, 0.5], ["P", "3a", 0, 0, 0]], "relaxed_in": "r²SCAN", "before_relaxation": {"source": "a calculated one from the Alexandria database", "space_group": "R-3m", "cell": {"a": 4.809, "c": 10.805}, "sites": [["Mn", "6c", 0, 0, 0.3747], ["Ni", "9d", 0.5, 0, 0.5], ["P", "3a", 0, 0, 0]]}}, "notes_on_the_results": {"notes": ["Through its 3 P, Mn shares edges with 3 Mn, and corners with 9 Mn (Mn–P–Mn 117 to 180°). That count leaves out Ni.", "The formation energy is relative to antiferromagnetic δ-Mn (lower in r²SCAN than its usual form), ferromagnetic fcc Ni and black P (measured enthalpies usually start from red P or else from white P, which lies higher)."]}, "run_times": {"relaxation_and_ground_state": ["The learned potential PET-OMat, first guess at the structure, which DFT may not use (6 atoms): 9 s on 4 vCPUs (AMD EPYC).", "r²SCAN single point, 10 runs (spin-polarised): from 7 s (6 atoms, 5×5×5 k-mesh) to 28 s (6 atoms, 11×11×11 k-mesh) on 4 vCPUs (AMD EPYC), summing to 2.8 min.", "r²SCAN single point, 4 runs (12 atoms, spin-polarised, light settings): from 11 s to 16 s (both of those: 392 k-points) on 16 vCPUs (AMD EPYC), summing to 52 s.", "r²SCAN relaxation, 5 runs (spin-polarised): from 8 s (6 atoms, 8×8×8 k-mesh, 5 steps) to 15 s (6 atoms, 11×11×11 k-mesh, 6 steps) on 16 vCPUs (AMD EPYC), summing to 57 s.", "r²SCAN single point with band energies (6 atoms, 11×11×11 k-mesh, bands at 360 k-points, spin-polarised): 15 s on 16 vCPUs (AMD EPYC).", "Together these used 45 vCPU-minutes."]}}